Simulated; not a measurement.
{"property": "core-level binding energies and their shifts (XPS)", "surface": "amorphous InGaZnO₄ with 6.9 OH per nm²", "species": "N2H4 (hydrazine), adsorbed whole. 1 of its N is bonded to 1 Ga of the surface. It donates 2 hydrogen bonds and accepts 1 hydrogen bond.", "structure_from": "r²SCAN+rVV10 in our DFT code relaxed it, after a search with a learned potential. It's the lowest structure found in which the adsorbate stays whole, and its reactions, which may lead lower, weren't searched for. In that functional it lies at -1.43 eV from the clean slab and the free adsorbate.", "series": ["Core levels after adsorption of N2H4 on hydroxylated amorphous oxides, changing the oxide"], "slab": "The slab was cut from a glass that the learned potential PET-MAD-S 1.6 quenched from the melt, and that r²SCAN+rVV10 relaxed to zero stress. Its lower part is held, and carries three split water molecules. That potential placed the water, and annealed the slab, and r²SCAN+rVV10 then chose among several forms. Here its cell has 55 O, 12 Zn, 12 In, 12 Ga, 18 H and 2 N in all, on 1.16 nm², which makes 0.86 of the added species per nm². This is one patch of 1.2 nm² of one glass, whose sites differ from each other and from other patches'. The clean face is metastable, as a rearranged form of a slab of 105 atoms lies about 0.4 eV lower in r²SCAN+rVV10.", "definition": "A binding energy is the energy that takes one electron out of that atom's core shell, with the other electrons relaxed and the nuclei held, as in the main line of an X-ray photoelectron spectrum (XPS). It counts from the clean face's vacuum level, with the substrate's own lines held where they are on the clean face, as spectra are aligned in practice. A measured spectrum counts from the sample's Fermi level, and so lies several eV lower, so it's the distances between the lines here, the substrate's included, that compare with one. A shift is this line less the other, so that a positive one is a higher binding energy. Its initial-state part is the change in the depth of the shell's Kohn–Sham level without a hole, and its final-state part is the rest, which is negative where the hole is better screened. Satellites, multiplets and vibrations are left out.", "method": "Plane-wave PAW DFT in VASP 6.6.1, in r²SCAN, HSE06 and PBEsol, all on that one structure, with a cutoff of 450 eV, real-space projectors, Gaussian smearing of 0.05 eV, the Γ point, and the Coulomb kernel cut off across the vacuum. The PAW files are O, Zn, In_d, Ga_d, H and N_GW. Each energy is the difference of two self-consistent total energies, with and without the hole (ΔSCF). The hole is spherical and has no spin, and the rest of the core is frozen. The runs have no spin. The electron leaves the slab. Our own classical correction turns the thin slab, with a hole in every cell, into a thick solid with one hole. It treats the hole as a charge in a layered dielectric (after Komsa and Pasquarello, Phys. Rev. Lett. 110, 095505, 2013), whose permittivity is the slab's own answer to a field in r²SCAN. With a hole the bands' fillings are held, with few or no empty bands, so VASP's warnings of too few bands and of their order are expected. The energy is minimised until a step gains under 3 meV, or for at most 16 steps (twice, if those still gain over 30), in PBEsol from the ground state's orbitals, and then in each other functional from the last one's. That aims at the state which grows out of the ground state, though where the hole pulls an empty level down, electrons can drift into it. Charges are Bader's, from critic2, and count the hole's own. They're only a rough guide to a shift, since a hole makes its atom's basin swell, and the border between two atoms of one element moves easily. So a species' gain of Bader electrons overstates what the hole draws from the slab, most of all where its atom is bonded to the surface. A bond here is a distance within about 0.4 Å of the sum of two covalent radii.", "scale": "The calculation gives only differences, so each functional is made to match one measured line of each element, which no shift depends on: N 1s at 405.52 eV in NH3 gas (as given by Jana and Herbert, 2023); Ga 2p3/2 at 1116.4 eV from the Fermi level in gallium (as given by the X-Ray Data Booklet), with HSE06 made to match r²SCAN on GaMe3 gas instead; In 3d5/2 at 443.9 eV from the Fermi level in indium (as given by the X-Ray Data Booklet), with HSE06 made to match r²SCAN on InMe3 gas instead; O 1s at 539.9 eV in H2O gas (as given by Ozaki et al., 2016); Zn 2p3/2 at 1021.8 eV from the Fermi level in zinc (as given by the X-Ray Data Booklet), with HSE06 made to match r²SCAN on ZnMe2 gas instead. ", "known_errors": "Our lab check was on OH, water and small molecules on oxides, half of them on TiO₂. r²SCAN missed 14 measured shifts between two lines of one element in one sample by 0.30 eV on average, or 11% of their mean size (HSE06 by 0.31 eV and PBEsol by 0.29 eV), and by 1.1 at most, and had the right sign in 14 of the 14 of 0.2 eV or more. It missed 4 distances between lines of unlike elements by 0.34 eV on average, or 0.16% (HSE06 by 0.26 eV and PBEsol by 0.53 eV), and by 0.5 at most. That met our own marks. It had no case like this one, with such a species on this sort of substrate, so these values' errors may be larger. The scale of Ga, In and Zn is set in a metallic crystal, and carries over to other materials less well. On such scales r²SCAN's binding energies of gases were off from measurements by -0.1 to +0.1 eV for Sn, -1.2 to -0.3 eV for Ti, -1.1 to -0.3 eV for Cr, +0.3 to +0.4 eV for Fe and +0.2 to +0.9 eV for Co (at most 0.3%), and no other element was tested. A distance between such a line and another element's has that error too, and shifts between like compounds should be surer. On the molecules by which we chose the PAW files, r²SCAN's shifts differed on average from those of all-electron PySCF, whose whole core relaxes, by 0.04 eV for N (1%; 8 molecules; 0.02 eV in the final-state part alone), 0.04 eV for Ga (2%; 4 molecules; 0.29 eV in the final-state part alone), 0.04 eV for In (2%; 3 molecules; 0.08 eV in the final-state part alone), 0.03 eV for O (2%; 8 molecules; 0.05 eV in the final-state part alone) and 0.14 eV for Zn (6%; 3 molecules; 0.29 eV in the final-state part alone). In tests on a few insulators and semiconductors, a line moved by 0.03 eV on average and 0.16 at most with the holes twice as far apart, at the same coverage (21 holes, in PBEsol); by 0.03 eV on average and 0.10 at most with a thicker slab (9 holes, in PBEsol); by 0.01 eV on average and 0.08 at most with a finer k-mesh (15 holes, in PBEsol); by 0.03 eV on average and 0.13 at most with a cutoff of 600 eV and exact projectors (9 holes, in r²SCAN). Between our thin slabs of one compound, the distance of the substrate's own lines from each other varies by up to about 0.4 eV (0.7 in SrTiO₃). No shift of a surface species from a free molecule was checked against measurements, and such a one also has the error of the face's vacuum level. The lines are for this coverage, and include the field of the species in the other cells. In three PBEsol tests outside metals, a quarter of the coverage moved a line by 0.14 to 0.37 eV, or 14 to 27% of the species' change to the vacuum level. A line also depends on its structure: bonds 0.02 Å shorter moved one molecule's Hf 4f by 0.22 eV.", "substrate": {"about": "Its own lines are of a hole on one atom near the clean slab's middle, which is only 5 Å under its outermost atoms, moved by their initial-state shifts to the mean of that element's atoms there.", "binding_energy_eV": {"In 3d5/2": {"r²SCAN": 448.97, "HSE06": 449.05, "PBEsol": 448.82}, "Ga 2p3/2": {"r²SCAN": 1121.72, "HSE06": 1121.84, "PBEsol": 1121.49}, "Zn 2p3/2": {"r²SCAN": 1025.85, "HSE06": 1025.97, "PBEsol": 1025.75}, "O 1s": {"r²SCAN": 534.55, "HSE06": 534.54, "PBEsol": 534.64}}, "standard_deviation_of_those_atoms'_levels_in_r²SCAN_eV": {"In": 0.35, "Ga": 0.36, "Zn": 0.21, "O": 0.43}, "electronic_permittivity_in_the_slab's_middle_in_r²SCAN": 4.0, "change_of_the_vacuum_level_from_the_clean_face's_in_r²SCAN_eV": -0.01}, "lines": [{"line": "N 1s", "atom": "N1", "which_is": "N in N2H4, bonded to 2 H and N, and to Ga of the surface", "atoms_like_it_with_itself": 1, "bond_lengths_ang": {"H": [1.02, 1.03], "N": [1.44], "surface Ga": [2.12]}, "hydrogen_bonds": ["donated to O, 2.05 Å from the H", "donated to O, 2.27 Å from the H"], "height_over_the_clean_face's_outermost_heavy_atom_ang": -1.6, "binding_energy_eV": {"r²SCAN": 405.13, "HSE06": 405.22, "PBEsol": 405.05}, "shifts": [{"from": "free N2H4's N bonded to 2 H and N", "eV": {"r²SCAN": -0.83, "HSE06": -0.77, "PBEsol": -0.96}, "initial-state_part_in_r²SCAN_eV": 1.33, "final-state_part_in_r²SCAN_eV": -2.16}], "in_r²SCAN": {"bader_charge_without_and_with_the_hole_e": [-0.9, -0.98], "species'_gain_of_bader_electrons_with_the_hole": 0.27, "correction_for_the_hole's_images_already_included_eV": 2.59}}, {"line": "N 1s", "atom": "N2", "which_is": "N in N2H4, bonded to 2 H and N", "atoms_like_it_with_itself": 1, "bond_lengths_ang": {"H": [1.02, 1.02], "N": [1.44]}, "hydrogen_bonds": ["accepted from O, 2.19 Å from the H"], "height_over_the_clean_face's_outermost_heavy_atom_ang": -1.1, "binding_energy_eV": {"r²SCAN": 404.84, "HSE06": 404.93, "PBEsol": 404.73}, "shifts": [{"from": "free N2H4's N bonded to 2 H and N", "eV": {"r²SCAN": -1.12, "HSE06": -1.06, "PBEsol": -1.28}, "initial-state_part_in_r²SCAN_eV": 0.76, "final-state_part_in_r²SCAN_eV": -1.88}], "in_r²SCAN": {"bader_charge_without_and_with_the_hole_e": [-0.8, -0.92], "species'_gain_of_bader_electrons_with_the_hole": 0.22, "correction_for_the_hole's_images_already_included_eV": 2.62}}, {"line": "Ga 2p3/2", "atom": "Ga3", "which_is": "surface Ga bonded to 4 O, and to N of the species", "atoms_like_it_with_itself": 1, "bond_lengths_ang": {"O": [1.86, 1.91, 1.92, 1.98], "species N": [2.12]}, "height_over_the_clean_face's_outermost_heavy_atom_ang": -2.6, "binding_energy_eV": {"r²SCAN": 1121.99, "HSE06": 1122.15, "PBEsol": 1121.77}, "shifts": [{"from": "the substrate's own line", "eV": {"r²SCAN": 0.27, "HSE06": 0.31, "PBEsol": 0.28}, "initial-state_part_in_r²SCAN_eV": -0.04, "final-state_part_in_r²SCAN_eV": 0.31}], "in_r²SCAN": {"bader_charge_without_and_with_the_hole_e": [1.92, 2.3], "correction_for_the_hole's_images_already_included_eV": 2.49}}], "agreement_of_the_functionals": {"shifts_whose_sign_they_agree_on": 3, "shifts_whose_sign_they_disagree_on": 0, "their_mean_span": "0.14 eV, or 19% of the shifts' mean size"}, "clean_face's_top_atoms'_binding_energies_in_r²SCAN_eV": ["Ga bonded to 4 O, 2.0 Å deep: 1121.90", "Ga bonded to 4 O, 2.5 Å deep: 1122.23", "Ga bonded to 5 O, 1.8 Å deep: 1122.26"], "structure": {"about": "In Å, with z along the outward normal. The atoms with lines are numbered, and the rest of the species and the slab's nearest atoms follow.", "cell_ang": [[10.829, 0.0, 0.0], [0.318, 10.751, 0.0], [0.0, 0.0, 23.0]], "atoms": ["N1 0.00 0.00 0.00", "N2 -1.08 0.83 0.49", "Ga3 -0.70 -1.73 -1.01", "H -0.68 1.70 0.84", "H -1.64 1.07 -0.32", "H 0.61 -0.15 0.80", "H 0.56 0.48 -0.71", "O -1.29 -0.56 -2.34", "O -1.94 -1.96 0.41", "O -1.03 -3.36 -1.96", "O 1.20 -2.25 -0.89", "O 1.83 1.02 1.97", "H -1.96 -1.13 0.91", "O 1.69 0.60 -2.68", "H -3.62 2.17 -0.64", "H 1.38 1.86 2.11", "O 0.56 3.78 1.23", "H -2.14 3.68 0.65", "O -4.11 1.43 -1.06", "O -2.57 3.57 -0.20", "Ga 3.12 1.26 0.74", "Zn -1.36 3.53 -1.79", "In -3.20 0.30 -2.66", "O 0.53 3.26 -1.66", "O -2.19 2.22 -3.01", "Zn 0.13 -0.57 -3.65", "In 1.00 -3.86 -2.28", "Ga 1.63 2.43 -2.85", "H 0.37 4.59 1.70", "O 3.64 -0.22 -0.23", "O 2.92 2.76 -0.34"]}, "run_times": ["the ground state of a slab in VASP, in PBEsol and then r²SCAN and then HSE06, with its answer to a field (111 atoms): 1,605 s on 16 vCPUs (AMD EPYC).", "a core hole of a slab in VASP, in PBEsol and then r²SCAN and then HSE06, 3 runs (111 atoms): 995 to 1,011 s each on 16 vCPUs (AMD EPYC)."]}